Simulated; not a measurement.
{"title": "N in place of Sb, by its depth in AlSb(110)", "sort": "surface segregation", "process": "epitaxy on AlSb from the vapour, or its doping, pretreatment or contamination", "equation": "N (deep) + Sb (shallow) → N (shallow) + Sb (deep)", "surface": "AlSb(110): unreconstructed, and the face of cleavage rather than the usual one of growth. It is clean.", "series": [{"series": "surface segregation, as the crystal changes (dopant: N; its sublattice: anion sites; face: (110); cover: none)", "what_changes": "the crystal", "here": "AlSb"}, {"series": "surface segregation, as the dopant changes (its sublattice: anion sites; crystal: AlSb; face: (110); cover: none)", "what_changes": "the dopant", "here": "N"}], "method": {"slab": "The slab has 9 atomic layers, and was built at the bulk's r²SCAN+rVV10 lattice constants. Its lowest layer is held, as is the underside's ending of H. The top's reconstruction and cover were chosen, and weren't tested against others. The dopant was relaxed from the lattice's sites. No other form, such as an interstitial, was searched for. For this record DFT relaxed all but the 24 held atoms of the slab's 120 (Al₅₄Sb₅₃NH₁₂), in a periodic cell of 13.06 by 12.32 Å at 90° (1.61 nm²) that is 32.5 Å high.", "dft": "Plane-wave PAW DFT in our DFT code, with a cutoff of 510 eV (around which the plane waves fade out), a 2×2 mesh of k-points shifted from Γ by 0.5 and 0.5 of a step, Gaussian smearing of 0.02 eV and a dipole correction. Structures were converged on r²SCAN+rVV10's own forces, to 0.03 eV/Å unless a doubt says otherwise, by our optimiser, in which a learned potential only chooses the next point. Each energy is then a single point with a search for lower electronic states, magnetic ones included. The values in HSE06-D3(BJ), rev-vdW-DF2, RPBE and ωB97M-V are such single points on r²SCAN+rVV10's structures, and not those methods' own minima or saddles. RPBE has no dispersion term, so can put a state that dispersion binds, as it does a large adsorbed molecule, far too high.", "search": "Each slab was relaxed by DFT from the built lattice, with no search for rebuilt forms, so a lower form may exist."}, "known_errors": ["This sort of step missed our check against measurements. Against 6 measured segregation enthalpies on Si(001) and Ge(001), r²SCAN+rVV10 was off by 0.29 eV on average (53% of their mean size), and too low in 4. On the same structures the error was 0.30 eV (53%) in HSE06-D3(BJ), 0.26 eV (47%) in rev-vdW-DF2, 0.28 eV (51%) in RPBE. Of 9 differences over 0.3 eV between those cases, r²SCAN+rVV10 had the right sign in 8, and was off by 0.39 eV (72%) on average. The references are all one laboratory's, from growth that may not have reached equilibrium, and no compound was checked.", "On our structures, mostly of non-metals, VASP's single points repeated 133 of r²SCAN+rVV10's barriers to 0.008 eV on average (1% of their mean size), and 159 reaction energies to 0.012 eV (1%). A finer k-mesh moved such values by under 0.01 eV on average (under 1%), and by 0.17 eV at most.", "Segregation energies can depend more on the k-mesh than that average, where the dopant gives a carrier. A dopant can also give its carrier to the surface's own states, and its energy then needn't have levelled off by the deep reference's layer.", "Energies are electronic ones, extrapolated to no smearing, with no zero-point, thermal or entropy terms and no spin–orbit coupling. They hold for this slab and coverage, and the slab's size wasn't varied for this case."], "values": [{"quantity": "segregation energy to the top atomic layer", "definition": "The neutral slab's energy with the N atom there, less that with it in the sixth atomic layer, so it's negative where the shallower site is favoured. There is one N atom to 161 Å² of the face, so neither state is the dilute bulk's.", "eV": {"r²SCAN+rVV10": -0.97, "HSE06-D3(BJ)": -1.07, "rev-vdW-DF2": -0.74, "RPBE": -0.82, "ωB97M-V": -1.02}, "agreement": "The slab's 4 methods with dispersion agree on the sign, and span 0.33 eV, or 34% of r²SCAN+rVV10's value. RPBE, without dispersion, has the same sign as r²SCAN+rVV10."}, {"quantity": "segregation energy to the second atomic layer", "definition": "As for the value before, at this site.", "eV": {"r²SCAN+rVV10": -0.62, "HSE06-D3(BJ)": -0.69, "rev-vdW-DF2": -0.56, "RPBE": -0.6, "ωB97M-V": -0.65}, "agreement": "The slab's 4 methods with dispersion agree on the sign, and span 0.13 eV, or 21% of r²SCAN+rVV10's value. RPBE, without dispersion, has the same sign as r²SCAN+rVV10."}, {"quantity": "segregation energy to the third atomic layer", "definition": "As for the value before, at this site.", "eV": {"r²SCAN+rVV10": 0.04, "HSE06-D3(BJ)": 0.0, "rev-vdW-DF2": 0.04, "RPBE": 0.06, "ωB97M-V": 0.03}, "agreement": "The slab's 4 methods with dispersion span 0.04 eV. RPBE, without dispersion, has the same sign as r²SCAN+rVV10."}, {"quantity": "segregation energy to the fourth atomic layer", "definition": "As for the value before, at this site.", "eV": {"r²SCAN+rVV10": -0.09, "HSE06-D3(BJ)": -0.1, "rev-vdW-DF2": -0.09, "RPBE": -0.1}, "agreement": "The slab's 3 methods with dispersion agree on the sign, and span 0.01 eV. RPBE, without dispersion, has the same sign as r²SCAN+rVV10."}], "states": {"about": "All of these are r²SCAN+rVV10's, unless a key names another method. An atom's number is its place in the cell, and a bonded neighbour is any atom within about 1.3 times the sum of the covalent radii, which at a saddle can be a mere contact. A slab's gap and edges are those of the whole thin slab at its k-points, surface states and underside included, so they aren't the material's own. Those points omit Γ, so they can overstate even the slab's gap, and serve only to compare states. The dipole is the whole cell's, and is positive where its positive end is on top.", "each": [{"state": "N in the top atomic layer", "formula": "Al₅₄Sb₅₃NH₁₂", "forms_relaxed_by_dft": 1, "bonded_neighbours_Å": {"N4": "Al7 1.85, Al8 1.85, Al16 1.87"}, "bader_charges_e": {"N4": -2.42}, "gap_eV": {"r²SCAN+rVV10": 1.31, "HSE06-D3(BJ)": 1.62}, "band_edges_from_the_vacuum_eV": {"r²SCAN+rVV10": {"highest_filled": -5.11, "lowest_empty": -3.8}, "HSE06-D3(BJ)": {"highest_filled": -5.25, "lowest_empty": -3.63}}, "dipole_e_Å": 0.22, "positions_Å": "N4 2.18 4.65 23.96; Al7 0.49 5.38 24.06; Al8 3.87 5.38 24.06; Al16 2.18 3.22 22.75"}, {"state": "N in the second atomic layer", "formula": "Al₅₄Sb₅₃NH₁₂", "forms_relaxed_by_dft": 1, "bonded_neighbours_Å": {"N20": "Al8 1.93, Al32 2.01, Al22 2.03, Al23 2.03"}, "bader_charges_e": {"N20": -2.52}, "gap_eV": {"r²SCAN+rVV10": 1.26, "HSE06-D3(BJ)": 1.56}, "band_edges_from_the_vacuum_eV": {"r²SCAN+rVV10": {"highest_filled": -5.3, "lowest_empty": -4.04}, "HSE06-D3(BJ)": {"highest_filled": -5.44, "lowest_empty": -3.88}}, "dipole_e_Å": 0.07, "positions_Å": "Al8 4.35 6.22 23.65; N20 4.35 7.61 22.31; Al22 2.70 8.76 22.48; Al23 6.01 8.76 22.48; Al32 4.35 6.43 20.69"}, {"state": "N in the third atomic layer", "formula": "Al₅₄Sb₅₃NH₁₂", "forms_relaxed_by_dft": 1, "bonded_neighbours_Å": {"N28": "Al40 2.01, Al16 2.01, Al32 2.04, Al31 2.04"}, "bader_charges_e": {"N28": -2.48}, "gap_eV": {"r²SCAN+rVV10": 1.29, "HSE06-D3(BJ)": 1.59}, "band_edges_from_the_vacuum_eV": {"r²SCAN+rVV10": {"highest_filled": -5.24, "lowest_empty": -3.95}, "HSE06-D3(BJ)": {"highest_filled": -5.38, "lowest_empty": -3.8}}, "dipole_e_Å": 0.13, "positions_Å": "Al16 2.18 3.39 21.97; N28 2.18 4.55 20.32; Al31 0.50 5.71 20.34; Al32 3.85 5.71 20.34; Al40 2.18 3.36 18.69"}, {"state": "N in the fourth atomic layer", "formula": "Al₅₄Sb₅₃NH₁₂", "forms_relaxed_by_dft": 1, "bonded_neighbours_Å": {"N44": "Al32 2.00, Al56 2.01, Al47 2.05, Al46 2.05"}, "bader_charges_e": {"N44": -2.48}, "gap_eV": {"r²SCAN+rVV10": 1.18, "HSE06-D3(BJ)": 1.49}, "band_edges_from_the_vacuum_eV": {"r²SCAN+rVV10": {"highest_filled": -5.27, "lowest_empty": -4.09}, "HSE06-D3(BJ)": {"highest_filled": -5.41, "lowest_empty": -3.93}}, "dipole_e_Å": 0.12, "positions_Å": "Al32 4.35 6.43 19.78; N44 4.36 7.61 18.16; Al46 2.68 8.78 18.19; Al47 6.03 8.78 18.19; Al56 4.35 6.43 16.52"}, {"state": "N in the sixth atomic layer", "formula": "Al₅₄Sb₅₃NH₁₂", "forms_relaxed_by_dft": 1, "bonded_neighbours_Å": {"N68": "Al56 2.02, Al80 2.02, Al70 2.05, Al71 2.05"}, "bader_charges_e": {"N68": -2.47}, "gap_eV": {"r²SCAN+rVV10": 1.27, "HSE06-D3(BJ)": 1.58}, "band_edges_from_the_vacuum_eV": {"r²SCAN+rVV10": {"highest_filled": -5.25, "lowest_empty": -3.98}, "HSE06-D3(BJ)": {"highest_filled": -5.4, "lowest_empty": -3.82}}, "dipole_e_Å": 0.13, "positions_Å": "Al56 4.35 6.43 15.46; N68 4.35 7.60 13.81; Al70 2.68 8.77 13.82; Al71 6.03 8.77 13.82; Al80 4.35 6.42 12.16"}]}, "run_times": ["r²SCAN+rVV10 relaxation in our DFT code, with the learned potential PET-MAD choosing the steps, 5 runs (120 atoms): 405 to 713 s each on 16 vCPUs (Intel Xeon).", "r²SCAN+rVV10 single point in our DFT code, with a search for lower electronic states, 5 runs (120 atoms): 231 to 325 s each on 16 vCPUs (AMD EPYC).", "rev-vdW-DF2 single point in our DFT code, with a search for lower electronic states, 5 runs (120 atoms): 302 to 720 s each on 16 vCPUs (Intel Xeon).", "RPBE single point in our DFT code, with a search for lower electronic states, 5 runs (120 atoms): 148 to 198 s each on 16 vCPUs (AMD EPYC, Intel Xeon).", "HSE06-D3(BJ) single point in our DFT code, with a search for lower electronic states, 5 runs (120 atoms): 578 to 1,748 s each on 32 vCPUs (AMD EPYC, Intel Xeon).", "ωB97M-V single point in our DFT code, with a search for lower electronic states, 4 runs (120 atoms): 2,943 to 6,630 s each on 32 vCPUs (AMD EPYC, Intel Xeon)."]}